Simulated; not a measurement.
{"formula": "Gd2NCl3", "space_group": "Pbcn", "property": "relaxed structure and formation energy", "method": {"name": "r²SCAN", "program": "dft", "known_error": "On oxides and halides in our tests, it missed measured formation enthalpies by 0.07 eV per atom and volumes by 1% on average. Its competing phases and elements may have used any of our builds. Put on one zero, their energies agreed within 0.13 meV per atom in nine of ten, but about one magnetic run in fifty ended in another state."}, "notes": ["A learned potential took the relaxation's first steps, and DFT finished it. No distortion of lower symmetry was looked for, except any that an order of spins or orbitals brings, so the crystal may be unstable against one.", "The hull is built from a list of measured and predicted phases of these elements, in the same method. Most of those were relaxed by a learned potential and then loosely by DFT, which in a few left the potential's cell as it was.", "A label such as Cl1 counts that element's sites, in the structure's order.", "The formation energy is relative to ferromagnetic hcp Gd, N₂ molecules and Cl₂ molecules.", "The gap of a halide in r²SCAN is typically 25 to 35% too narrow, by our tests.", "r²SCAN can choose the wrong magnetic order, or give one to a crystal that really has none."], "caution": "Some of these results are doubtful; see the notes after them.", "structure": {"cell": {"a": 13.065, "b": 6.738, "c": 6.144}, "sites": [["Gd", "8d", 0.0916, 0.1731, 0.0069], ["N", "4c", 0, 0.9905, 0.25], ["Cl", "4c", 0, 0.4992, 0.25], ["Cl", "8d", 0.2198, 0.1382, 0.3928]], "relaxed_in": "r²SCAN", "before_relaxation": {"source": "a calculated one from the Materials Project", "space_group": "Pbcn", "cell": {"a": 13.07, "b": 6.736, "c": 6.15}, "sites": [["Gd", "8d", 0.0916, 0.1734, 0.0069], ["N", "4c", 0, 0.9901, 0.25], ["Cl", "4c", 0, 0.4983, 0.25], ["Cl", "8d", 0.2208, 0.1355, 0.3893]]}}, "values": {"formation_energy_eV_per_atom": -2.424, "energy_above_hull_meV_per_atom": 0, "cohesive_energy_eV_per_atom": 5.21, "band_gap_eV": 3.63, "gap_is_direct": false, "least_direct_gap_eV": 3.66, "density_g_per_cm3": 5.34, "volume_Å3_per_atom": 22.54, "magnetic_order": "antiferromagnetic", "kind_of_order_is_decided_in_this_method": true, "net_moment_μB_per_formula_unit": 0.0, "dimensions_of_bonding": 3, "is_polar": false, "nearest_neighbours_Å": {"Gd–N": 2.27, "Gd–Cl": 2.77}, "neighbours": {"Gd": "2 N at 2.27 and 2.28 Å (85° apart) and 5 Cl at 2.77 to 2.97 Å", "N": "4 Gd (2 at 2.27 and 2 at 2.28 Å)", "Cl1": "4 Gd (2 at 2.91 and 2 at 2.97 Å)", "Cl2": "3 Gd (1 at 2.77, 1 at 2.86 and 1 at 2.91 Å)"}, "shortest_distances_of_other_pairs_Å": {"Gd–Gd": 3.34}, "lowest_mixture_of_other_formulas": [{"formula": "Gd3NCl6", "space_group": "P-1", "share_of_atoms": 0.833, "formation_energy_eV_per_atom": -2.498, "structure_is_from": "the Materials Project"}, {"formula": "GdN", "space_group": "Fm-3m", "share_of_atoms": 0.167, "formation_energy_eV_per_atom": -1.779, "structure_is_from": "the Materials Project"}], "energy_above_that_mixture_meV_per_atom": -46}, "notes_on_the_results": {"notes": ["Through its 2 N and 5 Cl, Gd shares edges with 6 Gd, and corners with 6 Gd.", "Another structure of this formula, one built by analogy with a form of Ce₂NCl₃, in space group Ibam, lies 13 meV per atom above the crystal.", "Not all of this formula's structures in our list were calculated, and another may lie nearer to the crystal in energy than the one that is 13 meV per atom higher.", "The relaxed crystal is itself among the listed phases, one from the Materials Project, and the Materials Project or the COD lists a sample in its space group.", "The band gap is indirect, from a point near k = (0, 0, 0.4) to Γ. The least direct gap lies at Γ. Here k is in the reciprocal axes of the conventional cell."]}, "run_times": {"relaxation_and_ground_state": ["r²SCAN single point, 16 runs (24 atoms, spin-polarised): from 28 s to 65 s (both of those: 18 k-points, light settings) on 4 vCPUs (AMD EPYC), summing to 12 min.", "r²SCAN single point, 20 runs (spin-polarised): from 14 s (24 atoms, 18 k-points, light settings) to 84 s (24 atoms, 72 k-points) on 16 vCPUs (AMD EPYC), summing to 7.8 min.", "r²SCAN relaxation (24 atoms, 18 k-points, spin-polarised, 6 steps): 22 s on 16 vCPUs (AMD EPYC).", "r²SCAN single point with band energies, 2 runs (24 atoms, 72 k-points, spin-polarised): 49 s (bands at 32 k-points) and 61 s (bands at 64 k-points) on 16 vCPUs (AMD EPYC).", "Together these used 3.5 vCPU-hours."]}}